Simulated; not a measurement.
{"formula": "La2Y3Pd2", "space_group": "C2/m", "property": "a calculation that gave no result", "of": {"calculation": "magnetocrystalline anisotropy", "settings": {"functional": "r2SCAN", "self-consistent": false}}, "method": {"name": "magnetocrystalline anisotropy, for the crystal as relaxed in r²SCAN", "program": "dft"}, "notes": ["The remaining notes are on the crystal's structure and ground state.", "r²SCAN can give a metal moments that are too large, or that the real one lacks, and can choose the wrong order."], "structure": {"cell": {"a": 12.805, "b": 3.789, "c": 9.329, "beta": 117.73}, "sites": [["La", "4i", 0.3384, 0, 0.1875], ["Y", "2a", 0, 0, 0], ["Y", "4i", 0.1161, 0, 0.4376], ["Pd", "4i", 0.3358, 0, 0.76]], "relaxed_in": "r²SCAN", "starting_structure": "a calculated one from the Alexandria database"}, "ground_state": {"method": "r²SCAN", "program": "dft", "energy_above_hull_meV_per_atom": 17, "magnetic_order": "ferromagnetic"}, "notes_on_the_results": {"notes": ["The anisotropy is not settled, since the spins' response to spin–orbit coupling could not be solved."]}, "run_times": {"this_calculation": ["r²SCAN single point with force-theorem magnetic anisotropy, stopped by an error (7 atoms, 240 k-points, spin-polarised): 51 s on 16 vCPUs (AMD EPYC)."]}}